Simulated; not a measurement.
{"step": "Al(dmap)(CH3)2* → Al(CH3)2* + dmap*", "abbreviations": {"dmap": "1-dimethylamino-2-propoxide, C5H12NO"}, "face": "Ni₂Al₃(10-11)", "about": "Part of a network of reactions for the thermal atomic layer deposition of Ni2Al3 on itself. The slab was cut from the crystal at rev-vdW-DF2's lattice (a = 4.023, c = 4.895 Å), and is 8.5 Å thick, with its lowest 56% of atoms held and Al outermost. In rev-vdW-DF2 it had the lowest surface energy of 27 endings of 9 low-index faces that aren't polar, each in its smallest cell, at chemical potentials midway between those of the film's equilibria with its two neighbouring solids. In rev-vdW-DF2's tests of this slab with Cl, CO and an adatom, a finer k-mesh than the energies' moved an energy of adsorption by up to 0.01 eV (0.9%), a wider cell (where the site was the same) by 0.01 eV (0.9%), and more held layers by 0.04 eV (2.9%), where the percentages are of those energies' mean size.", "method": "Plane-wave PAW DFT in our DFT code. rev-vdW-DF2 made the structures and vibrations, from starts that learned potentials proposed, and r²SCAN+rVV10, optB88-vdW and RPBE are single points on those structures. optB88-vdW is close kin to rev-vdW-DF2, so their agreement shows little, and RPBE has no dispersion, so it binds large fragments too weakly. A star marks what is adsorbed. Each fragment is alone in its cell on a clean face, where a film that grows is crowded and rough. Energies are electronic, with no zero-point energy unless they say so. The slab is Al96Ni48, with its lowest 80 atoms held, in a cell of 1.93 nm² by 27.5 Å, with a dipole correction. Its k-mesh is 2×2 shifted for structures and 3×3 for energies, which are extrapolated from a Gaussian smearing of 0.2 eV. Each energy had a search for lower electronic states. rev-vdW-DF2's also tested for a magnet, and the other methods have spin only where it found one. Wavenumbers are with the slab held still, so by the reduced mass the stretch of a bond to one of its atoms is too low, by up to about half where that atom is much the lighter. Reactants and products are each at their lowest found, and apart, from runs that aren't among those timed here. Free molecules and solids were relaxed in rev-vdW-DF2 too, in cells and meshes of their own, and each method has one cutoff for them and the slab. Atoms count as bonded within 1.22 times the sum of their covalent radii plus 0.1 Å, and hollows of different stacking aren't told apart.", "search": "The learned potential PET-MAD began 32 scans, and refined the lowest, which it also tried at 24 other places. Another learned potential climbed from 32 copies of the lowest tops. A second search began from a low pose of Al(dmap)(CH3)2* that DFT had relaxed. DFT tried 2 of the lowest paths, and a lower one may exist. Moves between sites and conformers are taken to be faster than the step. One calculator jumped between all these structures, which is the likely cause of any warning on its trajectory's energy.", "known_errors": ["Against 15 barriers of small molecules on Ru, Rh, Ir and NiAl, derived from measurements (three are those of functionals that match molecular beams, one of them RPBE), the mean absolute error was 0.41 eV (46% of the mean size) in rev-vdW-DF2, 0.50 (55%) in r²SCAN+rVV10, 0.35 (39%) in optB88-vdW and 0.16 (18%) in RPBE. On average rev-vdW-DF2 put the 7 from the gas 0.56 eV (77%) too low, the 5 splittings on the surface 0.29 eV (31%) too low and the 3 recombinations 0.28 eV (22%) too high. In rev-vdW-DF2, 29 differences between them of over 0.2 eV (0.87 on average) were 58% off, and 86% had the right sign. So rev-vdW-DF2 missed our pass mark (0.2 eV and 25%, with differences under 50% off and 85% right in sign). RPBE met it. Trends between faces are barely tested. No measured case had a halogen, a precursor or a large ligand, or was on Mo or a silicide.", "In all 26 whole reactions that were checked against tabulated enthalpies (of metal halides, carbonyls and RuO₄), all four methods put the way from the gaseous precursor to the film too far uphill, by a mean 1.6 to 1.9 eV a molecule (47% to 57% of the mean size). Their spread doesn't show this error, and how it's shared among the steps is unknown.", "A random 162 steps were searched again on PET-MAD alone, about three times as hard and from another seed. In rev-vdW-DF2 its top was over 0.1 eV lower (about 14% of a typical barrier) in 24, and that much higher in 11. Only 10 of the lower ones were converged saddles that lead to the products, and those were at most 0.5 eV lower.", "As a test of the program alone, VASP made r²SCAN+rVV10 single points on the same structures for 1099 steps of smaller fragments without spin. Its barriers differed from our DFT code's by a mean 0.004 eV (0.6% of their mean size), and by at most 0.03."], "outcome": "The top is a saddle that was converged on DFT's forces, with a negative curvature along its mode. DFT relaxations from its two sides gave the structures before and after it. Those could stop at 0.05 eV/Å, so either may be a shelf and no true minimum.", "top_above_the_reactants_eV": {"rev-vdW-DF2": 0.5, "r²SCAN+rVV10": 0.57, "optB88-vdW": 0.49, "RPBE": 0.34, "range": "0.23 eV, 48% of their mean size (0.08 eV without RPBE)"}, "top_above_the_free_molecule_eV": {"rev-vdW-DF2": -1.33, "r²SCAN+rVV10": -1.38, "optB88-vdW": -1.43, "RPBE": 0.03, "range": "1.46 eV, 140% of their mean size (0.10 eV without RPBE)", "signs": "too near zero to tell"}, "reaction_energy_eV": {"rev-vdW-DF2": -0.07, "r²SCAN+rVV10": -0.1, "optB88-vdW": 0.0, "RPBE": -0.3, "range": "0.30 eV, 255% of their mean size (0.10 eV without RPBE)", "signs": "too near zero to tell"}, "rates": {"about": "By transition-state theory, at kT/h over the highest in free energy of the top and the two sides, with no tunnelling, diffusion or count of equivalent paths. Where two fragments meet, a constant is per site, and is to be multiplied by both coverages. The adsorbate's atoms vibrate harmonically on a rigid slab, with imaginary modes and those under 50 cm⁻¹ raised to that, which understates the entropy of what is loosely bound.", "°C": [200, 300, 400], "forward": {"rev-vdW-DF2_zero_point_change_to_the_top_eV": -0.04, "rev-vdW-DF2_prefactor_over_the_top_at_300_°C_per_s": "5.1e+13", "log10_rate_constant_per_s": {"rev-vdW-DF2": [8.7, 9.6, 10.3], "r²SCAN+rVV10": [8.0, 9.0, 9.8], "optB88-vdW": [8.8, 9.7, 10.3], "RPBE": [10.4, 11.1, 11.5], "range": [2.4, 2.1, 1.7], "range_without_RPBE": [0.8, 0.7, 0.5]}}, "backward": {"rev-vdW-DF2_zero_point_change_to_the_top_eV": -0.01, "rev-vdW-DF2_prefactor_over_the_top_at_300_°C_per_s": "1.5e+13", "log10_rate_constant_per_s": {"rev-vdW-DF2": [7.2, 8.3, 9.0], "r²SCAN+rVV10": [6.1, 7.3, 8.2], "optB88-vdW": [8.0, 8.9, 9.6], "RPBE": [6.4, 7.6, 8.5], "range": [1.9, 1.6, 1.4], "range_without_RPBE": [1.9, 1.6, 1.4]}}, "from_the_gas": {"about": "Of an ideal gas that is trapped at every collision, and then either leaves or takes this step, on 15 sites a nm².", "collisions_per_site_and_s_at_10_Pa": [6400.0, 5800.0, 5400.0], "log10_chance_per_collision": {"rev-vdW-DF2": [0.0, 0.0, 0.0], "r²SCAN+rVV10": [0.0, 0.0, 0.0], "optB88-vdW": [0.0, 0.0, 0.0], "RPBE": [-5.9, -5.7, -5.5], "range": [5.9, 5.7, 5.5], "range_without_RPBE": [0.0, 0.0, 0.0]}}}, "in_rev-vdW-DF2": {"apart": {"Al(dmap)(CH3)2*": "Al to 3 Al; O to 1 Al; N to 1 Al", "Al(CH3)2*": "Al to 4 Al; C to 1 Al", "dmap*": "O to 2 Al; N to 1 Al"}, "along_the_path": {"before": {"eV_against_the_top_on_the_structures_mesh": -0.53, "parting_Al1–O16_Å": 1.94, "bonded": "Al to 3 Al; O to 1 Al; N to 1 Al"}, "top": {"eV_against_the_top_on_the_structures_mesh": 0.0, "parting_Al1–O16_Å": 3.23, "bonded": "Al to 3 Al; O to 1 Al; N to 1 Al"}, "after": {"eV_against_the_top_on_the_structures_mesh": -0.36, "parting_Al1–O16_Å": 3.78, "bonded": "Al to 3 Al; O to 2 Al; N to 1 Al"}}, "at_the_top": {"bonds_to_the_slab_Å": {"Al1–Al(s)": [2.56, 3.07, 3.14], "O16–Al(s)": [1.75], "N20–Al(s)": [2.22]}, "own_bonds_Å": {"Al1–C2": 1.99, "Al1–C6": 1.99, "C10–C14": 1.53, "C14–O16": 1.39, "C14–C17": 1.53, "C17–N20": 1.5, "N20–C21": 1.48, "N20–C25": 1.49}, "bader_charge_e": "not given, as its basins were doubtful", "work_function_eV": {"clean": 3.88, "with_it": 3.48}, "largest_move_of_a_slab_atom_Å": 0.48, "wavenumbers_cm-1": "95i 40 48 63 71 79 90 97 117 137 145 149 167 184 203 227 233 244 256 309 334 348 376 451 484 513 528 533 559 586 624 631 694 805 876 893 951 968 999 1066 1074 1087 1140 1153 1154 1160 1176 1211 1269 1298 1339 1344 1359 1377 1387 1390 1394 1399 1404 1419 1425 1432 1434 1444 1446 1451 2853 2893 2901 2906 2911 2914 2930 2936 2971 2972 2975 2984 2994 2998 2999 3020 3034 3054", "structure_Å": "Al1 0.00 0.00 2.38; C2 -1.27 -1.20 3.33; H3 -0.82 -2.20 3.47; H4 -2.23 -1.36 2.81; H5 -1.50 -0.78 4.33; C6 0.76 1.46 3.50; H7 0.03 1.91 4.19; H8 1.27 2.27 2.95; H9 1.53 0.97 4.12; C10 -4.18 1.29 3.89; H11 -5.11 1.32 3.30; H12 -4.39 1.67 4.90; H13 -3.84 0.25 3.96; C14 -3.09 2.12 3.20; H15 -2.19 2.10 3.84; O16 -2.80 1.57 1.96; C17 -3.58 3.57 3.11; H18 -3.73 3.93 4.15; H19 -4.55 3.61 2.59; N20 -2.67 4.55 2.42; C21 -1.26 4.35 2.84; H22 -1.18 4.38 3.94; H23 -0.66 5.17 2.42; H24 -0.89 3.39 2.46; C25 -3.09 5.90 2.89; H26 -4.15 6.07 2.64; H27 -2.95 5.96 3.99; H28 -2.48 6.67 2.41; Al(s) -1.48 -0.96 -0.14; Al(s) 0.41 1.86 -0.11; Al(s) 1.25 -0.73 0.27; Al(s) -2.27 1.60 0.28; Al(s) -2.85 4.49 0.21"}}, "notes": ["Whatever has over nine atoms other than H is in a wider cell than the rest. Each energy is taken against its own cell's clean slab.", "No barrier was sought between the gas and its adsorbed state."], "run_times": ["a search for a fragment's poses with the learned potential PET-MAD (172 atoms): 2,436 s on 16 vCPUs (Intel Xeon).", "a search for a step's saddles with the learned potential PET-MAD, 2 runs (172 atoms): 4,130 to 4,512 s each on 16 vCPUs (AMD EPYC, AMD EPYC 9755).", "rev-vdW-DF2 search for a saddle and its ends in our DFT code, with the learned potential PET-MAD choosing the steps, 3 runs (172 atoms): 1,126 to 2,117 s each on 16 vCPUs (AMD EPYC, AMD EPYC 9755).", "rev-vdW-DF2 relaxation of a slab in our DFT code (144 atoms): 128 s on 16 vCPUs (Intel Xeon).", "rev-vdW-DF2 single point on a slab in our DFT code, with a search for lower electronic states, 2 runs (144 atoms): 99 to 707 s each on 16 vCPUs (AMD EPYC, Intel Xeon).", "r²SCAN+rVV10 single point on a slab in our DFT code, with a search for lower electronic states, 2 runs (144 to 172 atoms): 380 to 768 s each on 16 vCPUs (AMD EPYC 9755, Intel Xeon).", "optB88-vdW single point on a slab in our DFT code, with a search for lower electronic states, 2 runs (144 to 172 atoms): 102 to 300 s each on 16 vCPUs (AMD EPYC, AMD EPYC 9755).", "RPBE single point on a slab in our DFT code, with a search for lower electronic states, 2 runs (144 to 172 atoms): 76 to 204 s each on 16 vCPUs (AMD EPYC, Intel Xeon 6975P-C).", "searches for saddles and their ends with a learned potential, and not DFT (172 atoms): 29 s on one shared H100.", "a run of our DFT code that needed more memory (172 atoms): 578 s on 16 vCPUs (AMD EPYC 9755).", "rev-vdW-DF2 single point on a slab in our DFT code, with a search for lower electronic states (172 atoms): 622 s on 32 vCPUs (AMD EPYC 9755).", "rev-vdW-DF2 force constants of an adsorbate by finite differences in our DFT code, 5 runs (172 atoms): 2,496 to 3,632 s each on 16 vCPUs (AMD EPYC 9755)."]}